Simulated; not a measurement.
{"formula": "MnO(SO4)", "space_group": "P-1", "property": "band gap", "method": {"name": "HSE06, without phonons or spin–orbit coupling", "program": "dft", "known_error": "In our tests on 44 magnetic insulators of 3d metals, HSE06 missed the measured gap, mostly an edge of absorption, by 0.7 eV on average, and was usually too wide."}, "notes": ["Whether the gap is direct is judged in the zone of the magnetic cell, which is twice as large as the crystal's primitive cell and folds its bands.", "HSE06 can hold up moments and open a false gap in a compound that is really a metal, as many with one d electron or a mixed valence are.", "The remaining notes are on the crystal's structure and ground state.", "r²SCAN+U can choose the wrong magnetic order, or give one to a crystal that really has none."], "structure": {"cell": {"a": 5.01, "b": 5.39, "c": 6.753, "alpha": 106.34, "beta": 105, "gamma": 99.9}, "sites": [["Mn", "1a", 0, 0, 0], ["Mn", "1b", 0, 0, 0.5], ["S", "2i", 0.339, 0.6778, 0.2546], ["O", "2i", 0.0933, 0.9345, 0.7567], ["O", "2i", 0.1199, 0.6891, 0.3699], ["O", "2i", 0.2916, 0.4016, 0.1214], ["O", "2i", 0.3251, 0.8582, 0.127], ["O", "2i", 0.3739, 0.2321, 0.5716]], "relaxed_in": "r²SCAN+U (U = 1.7 eV on Mn)", "starting_structure": "a calculated one from the Materials Project"}, "values": {"band_gap_eV": 0.87, "gap_type": "indirect, but nearly direct", "least_direct_gap_eV": 0.89, "sizes_of_the_largest_moments_within_atomic_spheres_μB": {"Mn": 3.01, "O": 0.27}}, "ground_state": {"method": "r²SCAN+U", "program": "dft", "energy_above_hull_meV_per_atom": 94, "band_gap_eV": 0.41, "magnetic_order": "antiferromagnetic"}, "run_times": {"this_property": ["HSE06 single point with band energies, 2 runs (28 atoms, 24 k-points, bands at 5 k-points, spin-polarised): 52 to 54 s each on 16 vCPUs (AMD EPYC).", "PBEsol+U single point, 6 runs (28 atoms, 12 k-points, spin-polarised): 13 to 19 s each on 4 vCPUs, summing to 91 s.", "PBEsol+U search for the lowest filling of the orbitals (28 atoms, 12 k-points, spin-polarised, light settings): 9 s on 4 vCPUs (AMD EPYC).", "Together these used 35 vCPU-minutes."]}}